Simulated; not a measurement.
{"formula": "Ca2Bi2O2Se3", "space_group": "C2/m", "property": "phonon spectrum", "method": {"name": "harmonic phonons by finite displacements in r²SCAN", "program": "Our DFT code for the forces and phonopy 4.13 for the interpolation, with our own scripts for the force constants and sums", "known_error": "In our tests of r²SCAN, 11 of 136 crystals with a measured structure had an imaginary mode, and in 7 crystals whose lowest mode was at 20i to 73i cm⁻¹, VASP's lay within 9 cm⁻¹ of it."}, "notes": ["The force constants are from frozen waves at 6 distinct wavevectors, on a superlattice that is at least 8 Å across.", "The LO–TO splitting is from Born charges and ε∞ found by perturbation theory in our DFT code with r²SCAN.", "The optical frequencies at Γ are without the shift of the longitudinal modes.", "The zone's boundary is listed only where a wave doubles the cell.", "The dispersion's lines are in the reciprocal axes of the conventional cell, and run from Γ up to the wave that doubles the primitive cell. A point with * is interpolated, which is least sure for the lowest branches, and can make a real mode imaginary. At ζ = 0 the longitudinal modes have their shift for that direction. On a superlattice under 10 Å across, a low mode with * can be off by half or more, as one was in our test of HfVGe.", "A negative frequency is an imaginary one.", "Wavevectors q are in the reciprocal axes of the conventional cell.", "The vibrations are calculated without spin–orbit coupling, which can shift them with such heavy atoms.", "The remaining notes are on the crystal's structure and ground state.", "Without spin–orbit coupling, the gap in r²SCAN of a compound of Pb, Bi or Po can be far wider than the real one, as it is in PbTe and Bi₂Te₃.", "With spin–orbit coupling a gap in r²SCAN is usually too narrow, so it needn't be nearer the real one than the gap without."], "caution": "Some of these results are doubtful; see the notes after them.", "values": {"has_imaginary_modes": true, "most_imaginary_frequency_cm-1": -25, "most_imaginary_at": "q = (1, 0, 1/2)", "highest_frequency_cm-1": 558, "optical_frequencies_at_gamma_cm-1": [55, 57, 70, 71, 78, 89, 92, 94, 102, 118, 127, 146, 150, 156, 163, 186, 202, 228, 326, 328, 351, 355, 485, 541], "highest_longitudinal_frequency_at_gamma_cm-1": 557, "frequencies_at_zone_boundary_cm-1": {"q = (1, 0, 1/2)": [-25, 32, 50, 55, 60, 61, 64, 70, 91, 92, 94, 108, 111, 141, 144, 154, 155, 168, 195, 204, 242, 329, 331, 355, 359, 515, 547], "q = (0, 0, 1/2)": [13, 32, 48, 48, 60, 66, 74, 81, 87, 93, 97, 110, 121, 144, 146, 155, 157, 165, 183, 213, 227, 322, 330, 353, 378, 517, 549], "q = (1, 0, 0)": [14, 38, 44, 48, 70, 73, 75, 76, 92, 94, 95, 104, 113, 117, 144, 154, 164, 166, 172, 217, 245, 328, 330, 353, 378, 501, 542], "q = (1/2, 1/2, 0)": [41, 55, 58, 65, 71, 78, 81, 84, 87, 95, 124, 127, 137, 147, 153, 153, 161, 163, 177, 240, 242, 312, 313, 376, 382, 500, 501], "q = (1/2, 1/2, 1/2)": [44, 50, 58, 68, 72, 76, 80, 86, 95, 108, 109, 124, 137, 147, 151, 152, 162, 164, 175, 236, 241, 308, 317, 374, 381, 505, 508]}, "dispersion_cm-1": {"(ζ, 0, 0)": {"ζ = 0": [0, 0, 0, 57, 65, 70, 71, 78, 90, 92, 94, 102, 124, 146, 150, 156, 160, 185, 186, 202, 228, 326, 328, 355, 380, 485, 541], "ζ = 1/3*": [-11, -10, 32, 55, 64, 65, 68, 72, 89, 93, 95, 109, 116, 141, 147, 156, 163, 182, 186, 206, 234, 326, 329, 354, 380, 487, 541], "ζ = 1/2*": [-8, -7, 46, 53, 59, 62, 68, 75, 87, 93, 96, 110, 111, 134, 146, 156, 164, 179, 183, 209, 238, 327, 330, 354, 380, 490, 542], "ζ = 1": [14, 38, 44, 48, 70, 73, 75, 76, 92, 94, 95, 104, 113, 117, 144, 154, 164, 166, 172, 217, 245, 328, 330, 353, 378, 501, 542]}, "(0, ζ, 0)": {"ζ = 0": [0, 0, 0, 55, 57, 70, 78, 89, 92, 94, 102, 118, 127, 143, 150, 156, 163, 170, 185, 202, 228, 326, 351, 355, 362, 485, 541], "ζ = 1/2*": [42, 45, 55, 70, 75, 80, 81, 86, 92, 107, 107, 126, 138, 147, 151, 156, 158, 161, 182, 237, 243, 312, 314, 376, 381, 499, 502], "ζ = 1": [14, 38, 44, 48, 70, 73, 75, 76, 92, 94, 95, 104, 113, 117, 144, 154, 164, 166, 172, 217, 245, 328, 330, 353, 378, 501, 542]}, "(0, 0, ζ)": {"ζ = 0": [0, 0, 0, 57, 67, 70, 71, 78, 92, 94, 95, 102, 121, 146, 150, 153, 156, 171, 185, 213, 228, 326, 328, 355, 369, 527, 541], "ζ = 1/4*": [12, 19, 37, 52, 61, 65, 76, 80, 90, 94, 95, 107, 121, 146, 147, 155, 156, 168, 184, 213, 228, 324, 329, 354, 374, 521, 545], "ζ = 1/2": [13, 32, 48, 48, 60, 66, 74, 81, 87, 93, 97, 110, 121, 144, 146, 155, 157, 165, 183, 213, 227, 322, 330, 353, 378, 517, 549]}}, "density_of_states": {"bin_width_cm-1": 40, "percent_of_modes": [3, 21, 18, 19, 9, 7, 1, 4, 5, 6, 0, 0, 5, 3], "percent_imaginary": 0.1}, "mean_frequency_cm-1": null, "zero_point_energy_meV_per_atom": null, "vibrational_entropy_J_per_K_mol_atoms": null, "isochoric_heat_capacity_J_per_K_mol_atoms": null}, "structure": {"cell": {"a": 13.262, "b": 4.004, "c": 9.269, "beta": 122.46}, "sites": [["Ca", "4i", 0.1184, 0, 0.4036], ["Bi", "4i", 0.3062, 0, 0.8638], ["O", "4i", 0.3125, 0, 0.641], ["Se", "2a", 0, 0, 0], ["Se", "4i", 0.3776, 0, 0.2923]], "relaxed_in": "r²SCAN", "starting_structure": "a calculated one, made by putting other elements into a structure from the Materials Project or the Crystallography Open Database and relaxing it with the learned potential PET-OMat"}, "ground_state": {"method": "r²SCAN", "program": "our DFT code", "energy_above_hull_meV_per_atom": 17, "magnetic_order": "none"}, "notes_on_the_results": {"notes": ["There are imaginary modes at 1 of the 6 wavevectors that were calculated. The lowest calculated mode is 25i cm⁻¹ at q = (1, 0, 1/2). It has 65% of its kinetic energy on Se, 20% on Bi and 11% on Ca, and moves the atoms mostly along b. Se moves furthest. So the crystal would probably distort at 0 K, unless zero-point motion prevents it. Heat can make such a structure stable, which harmonic phonons can't show.", "The sums over the modes don't count as values, since they need every mode to be real. With every imaginary mode, which is 0.1% of all, taken as a real one of the same size, the sums over the zone give a mean frequency of 180 cm⁻¹, a zero-point energy of 33.5 meV per atom, and at 298 K an entropy of 36.1 and a heat capacity of 22.9 J/(K·mol of atoms). The lowest gap in the spectrum runs from 245 to 308 cm⁻¹."]}, "run_times": {"this_property": ["Our DFT code, r²SCAN single point, 21 runs (9 atoms, 128 k-points): 26 to 36 s each on 4 vCPUs (AMD EPYC), summing to 10 min.", "Our DFT code, r²SCAN single point, 60 runs (18 atoms, 64 k-points): 10 to 24 s each on 16 vCPUs, summing to 17 min.", "Our DFT code, r²SCAN DFPT permittivity and Born charges with their ground state (9 atoms, 120 k-points, further k-points of its own for the field's response): 69 s on 16 vCPUs (AMD EPYC).", "phonopy, phonon spectrum and thermal properties from given force constants (9 atoms): 4 s on 4 vCPUs (AMD EPYC).", "phonopy, phonon density of states from given force constants (9 atoms): 3 s on 4 vCPUs (AMD EPYC).", "phonopy, phonon dispersion from given force constants (9 atoms): 2 s on 4 vCPUs (AMD EPYC).", "Together these used 5.6 vCPU-hours."]}}